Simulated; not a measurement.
{"formula": "Cs2NaPbF6", "space_group": "Fm-3m", "property": "refractive index and optical absorption", "method": {"name": "r²SCAN by independent particles, moved to HSE06's gap, without excitons, local fields, phonons or spin–orbit coupling", "program": "dft", "known_error": "We have no test on magnets, and in our tests on 54 other crystals with direct gaps over 1.2 eV, it missed the refractive index measured below the gap by 3% on average."}, "notes": ["The onsets share the error of HSE06's gap. We have no test on such magnets, and in our tests on 44 magnetic insulators of 3d metals HSE06 missed the measured gap by 0.7 eV on average.", "The remaining notes are on the crystal's structure and ground state.", "r²SCAN can choose the wrong magnetic order, or give one to a crystal that really has none."], "caution": "Some of these results are doubtful; see the notes after them.", "values": {"refractive_index_at_long_wavelengths": 1.71, "electronic_permittivity": 2.93, "refractive_index_at_589_nm": 1.48, "abbe_number": null, "onset_of_direct_absorption_at_1_per_μm_eV": 1.54, "onset_above_band_gap_eV": 0.27, "onset_of_direct_absorption_at_10_per_μm_eV": 1.54, "direct_absorption_at_589_nm_per_μm": 0, "efficiency_of_an_ideal_solar_cell_0.5_μm_thick_by_direct_absorption_percent": 5.9}, "structure": {"cell": {"a": 9.108}, "sites": [["Cs", "8c", 0.25, 0.25, 0.25], ["Na", "4a", 0, 0, 0], ["Pb", "4b", 0.5, 0.5, 0.5], ["F", "24e", 0.2533, 0, 0]], "relaxed_in": "r²SCAN", "starting_structure": "a calculated one from the Materials Project"}, "ground_state": {"method": "r²SCAN", "program": "dft", "energy_above_hull_meV_per_atom": 23, "magnetic_order": "antiferromagnetic"}, "notes_on_the_results": {"notes": ["Every transition is moved up by 0.89 eV, which makes the least direct gap 1.54 eV, as in HSE06. The band gap in HSE06 is 1.27 eV, and without phonons nothing is absorbed between the two.", "The transition across r²SCAN's least direct gap is weak: its Kane energy 2|p|²/m is 0.17 eV, as a mean over polarisations. No transition at that point up to 3.0 eV higher has a mean Kane energy of 1 eV. But absorption is strong just above that gap, so the transition across the least direct gap doesn't describe the edge.", "Up to 9 eV, the mean ε₂, smoothed by 0.1 eV, has peaks of 1.3 at 4.5 eV, 3.6 at 5.9 eV and 1.6 at 7.1 eV.", "The mean index rises by 0.2427 from 656 to 486 nm, for an Abbe number of 2.0, which doesn't count, since the crystal absorbs at or near those wavelengths.", "Sunlight (AM1.5G) offers 36.6 mA/cm² above the band gap of 1.27 eV, of which a film 500 nm thick on a mirror, with no reflection at its front, absorbs 6.9 by direct transitions. With only the radiative loss of a perfect absorber with that gap, a film's efficiency would be 5.9%. That is as uncertain as the absorption near the edge.", "The shift exceeds the gap that it corrects, so the strength of the absorption near the edge is uncertain. Where that absorption is strong, the index is uncertain too, even at long wavelengths. In a magnet one shift for all transitions is crude, and those within an ion's own shell, which colour many such crystals, are missing. Its magnetic order, with its orbitals, has less symmetry than the given structure, and so adds to any difference between polarisations. Domains, or warmth, would average that part out. If p, d or f levels of Pb form a band edge, spin–orbit coupling mixes them, which can brighten a weak or forbidden transition, though not one that parity forbids.", "The order of its spins splits polarisations that the given structure makes alike, so the spread of the onsets is unsure, and the birefringence may owe something to that order.", "The remaining notes are on the crystal's structure and ground state.", "In r²SCAN, a gap as narrow as this crystal's is often half the real one, or less.", "By the formula's charges, its Pb has a partly filled s shell, so in the real crystal those ions may split into two valences, and have no moments. In our tests the lowest forms of BaBiO₃, SrBiO₃ and BiO₂ had two Bi sites and no moments."]}, "run_times": {"this_property": ["HSE06 single point with band energies (20 atoms, 32 k-points, bands at 2 k-points, spin-polarised): 36 s on 16 vCPUs (Intel Xeon).", "r²SCAN single point with independent-particle optics (20 atoms, 256 k-points, 157 bands, k·p interpolation between the k-points, spin-polarised): 95 s on 16 vCPUs (Intel Xeon).", "r²SCAN single point with independent-particle optics (20 atoms, 256 k-points, 1 k-point for the optics, 28 empty bands, spin-polarised): 47 s on 16 vCPUs (Intel Xeon).", "Together these used 47 vCPU-minutes."]}}